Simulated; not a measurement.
{"material": "amorphous SiO₂/largely crystalline HfO₂ with an oxide layer of 75% In and 25% Ca", "family": "dipole layers between amorphous silica and largely crystalline hafnia", "design": {"dopant": "Ca", "codopant": "In", "share": 75}, "added_cations_1e14_per_cm2": {"Ca": 1.81, "In": 5.44}, "method": "Learned potentials made this structure. NEP89 quenched the two films, and PET-MAD relaxed them, and then, with every mass set to 25 u, melted the middle of the stack at 5000 K, held it at 3200 K for 4.5 ps, cooled it to 1400 K in 9 ps and then to 100 K, and relaxed it. r²SCAN at 500 eV (PAW, Γ point, dipole correction) then relaxed it for up to 12 steps, towards 0.12 eV/Å. Atoms tagged 0 stayed where the potentials put them, and those tagged 2 moved as one body. The undoped stacks' and crystalline oxides' values were calculated beforehand in the DFT code, with the same PAW files. A threshold shift is the vacuum step of a blank, which is the same stack with a layer of HfO₂, less this stack's.", "check_against_measurements": "This method missed its check: for six elements, differences between mean shifts were 0.32 V off, where 0.25 was allowed and predicting no change gives 0.44. That supports a large change's direction, and not its size. The other quantities are unchecked. No measured shift was compared for Ca. No measured shift was compared for In.", "limits": "There is no silicon channel, gate metal or fixed charge, and the layer was put at the interface by hand. The potentials have no explicit long-range electrostatics. PET-MAD's energies favour large dipoles more than r²SCAN's do, so it probably exaggerates differences between layers. The slab's free faces can set its gap. The melt's height is fixed by an assumed volume for each oxide, which the added thickness mostly repeats.", "note": "This is one small glass. Its step scatters from glass to glass by 0.6 to 1.2 V, depending on the layer, so only the mean of many is a prediction. A state's shares are as the DFT code divides it among the atoms, and another division would give other shares.", "zero_of_the_shifts": "The blank only adds HfO₂ to HfO₂, which should shift nothing, yet its vacuum step lies 0.26 ± 0.05 V from that of the stack with no layer, for an unknown cause. So the zero of these shifts is unsure by about that much, and those from the blank were mostly more negative than the measured ones.", "threshold_shift_of_all_cells_V": {"mean": -0.485, "standard_error": 0.079, "cells": 127, "mean_from_the_stack_with_no_layer": -0.219}, "r2SCAN": {"vacuum_step_hafnia_less_silica_eV": -1.026, "slab_gap_eV": 2.849, "highest_filled_state_shares": {"O": 0.94, "Si": 0.01, "Hf": 0.05, "In": 0.01, "Ca": 0.0}, "lowest_empty_state_shares": {"O": 0.51, "Si": 0.09, "Hf": 0.01, "In": 0.37, "Ca": 0.02}, "threshold_shift_V": -0.88, "largest_force_left_eV_per_angstrom": 1.332, "dopants": {"Ca": {"effective_coordination_number": 4.81, "oxygen_bond_angstrom": 2.357, "share_of_its_oxygens_on_Si": 0.5, "share_of_its_oxygens_on_Hf": 0.6}, "In": {"effective_coordination_number": 4.37, "oxygen_bond_angstrom": 2.09, "share_of_its_oxygens_on_Si": 0.39, "share_of_its_oxygens_on_Hf": 0.7}}, "Si_O_Si_bridges": 42, "oxygens_on_one_Si": 12, "O_O_bonds": 0}, "structure_from_the_learned_potentials": {"cell_angstrom": [10.5, 10.5, 29.0], "elements": "O O O O O Si O Si O O O O Si O Si O Si O Si O O O O Si O Si Si Si O Si O O O Si O Si Si O Si Si O O Si O O Si O Si O O O O O O O Si Si O O O O Si O O O O O O Si O O Si O Hf O O O O Hf Hf O O Hf O O Hf O O Hf O Hf O O O O O Hf O Hf O O O O O O O Hf O O O Hf Hf Hf O O Hf O Hf Hf O O O Hf Hf Hf O O O O O O Hf Hf Hf O O Hf O O O O O O Hf O In O Ca Ca O O O In O O O O O O In In In In", "tags": "0001011101010110011000000001011011100000001011011100110001011111101111011222212112112211212122221211222212212112211212122211112221121112111112121111111111111111111", "positions_angstrom": [[1.98, 3.914, 7.974], [7.871, 2.614, 8.091], [5.545, 5.747, 6.595], [5.392, 8.418, 10.512], [4.013, 0.08, 6.015], [1.073, 1.745, 12.186], [3.534, 4.679, 10.823], [1.93, 4.74, 11.331], [9.98, 6.447, 5.214], [7.16, 1.766, 12.811], [4.756, 4.007, 8.363], [4.888, 2.754, 13.18], [0.583, 4.335, 8.703], [9.02, 0.95, 10.068], [4.432, 9.348, 11.46], [0.914, 9.46, 8.953], [7.845, 2.907, 6.476], [9.97, 1.844, 12.569], [2.057, 10.477, 9.618], [8.814, 4.104, 5.955], [8.344, 1.584, 5.641], [6.611, 7.559, 8.272], [1.002, 4.284, 5.56], [5.262, 9.753, 6.631], [1.362, 9.98, 6.439], [8.335, 0.04, 6.163], [10.143, 5.045, 6.054], [8.679, 1.599, 13.534], [5.351, 8.254, 6.008], [2.208, 0.011, 14.733], [1.525, 0.467, 16.17], [2.798, 0.661, 8.267], [8.856, 0.099, 14.23], [8.575, 9.908, 10.445], [5.104, 0.292, 11.847], [9.176, 7.733, 5.852], [5.084, 4.227, 6.794], [10.095, 8.07, 7.149], [2.203, 3.553, 6.385], [0.196, 9.522, 7.504], [6.27, 3.27, 6.226], [4.989, 9.603, 8.218], [5.587, 1.817, 12.078], [9.394, 0.018, 7.418], [9.604, 8.695, 10.344], [4.89, 4.035, 9.996], [2.123, 1.965, 6.08], [7.552, 4.739, 11.194], [8.523, 2.796, 14.69], [6.077, 5.074, 10.422], [6.756, 10.362, 6.502], [8.835, 9.25, 5.234], [7.054, 4.567, 12.704], [8.043, 9.803, 11.984], [10.26, 2.956, 8.876], [2.582, 0.539, 6.668], [6.294, 7.138, 6.725], [3.098, 9.636, 10.545], [7.734, 7.048, 6.044], [5.704, 2.27, 15.932], [8.196, 3.391, 10.539], [8.481, 9.171, 13.416], [8.548, 5.959, 10.979], [1.495, 6.116, 12.157], [1.386, 1.016, 10.733], [10.331, 5.324, 7.656], [5.316, 2.578, 10.625], [0.935, 5.055, 10.077], [8.814, 2.418, 9.409], [1.743, 0.94, 13.439], [3.7, 4.014, 5.977], [6.088, 8.819, 9.129], [0.004, 2.078, 18.175], [1.75, 7.453, 22.259], [5.248, 0.77, 23.786], [10.5, 1.083, 21.96], [5.247, 3.577, 23.724], [1.742, 7.716, 20.119], [8.751, 2.202, 22.254], [3.329, 9.129, 19.632], [9.772, 8.128, 13.385], [1.748, 0.77, 23.782], [3.331, 3.746, 19.567], [0.525, 4.937, 14.392], [5.252, 8.83, 23.732], [5.251, 7.454, 22.263], [5.978, 5.179, 14.924], [1.536, 10.194, 19.462], [3.501, 10.118, 23.358], [5.331, 7.744, 16.234], [0.002, 10.12, 23.356], [3.425, 6.4, 14.272], [3.5, 1.084, 21.966], [8.75, 6.017, 23.784], [5.245, 6.016, 23.786], [7.004, 8.862, 21.781], [1.873, 1.176, 18.079], [10.5, 6.336, 21.964], [8.679, 1.026, 18.587], [3.728, 5.452, 18.55], [1.748, 6.016, 23.78], [3.5, 6.337, 21.964], [1.746, 3.577, 23.719], [6.999, 6.338, 21.971], [9.808, 9.992, 17.875], [3.493, 3.606, 21.769], [10.497, 4.866, 23.348], [3.243, 7.973, 18.054], [10.5, 8.857, 21.778], [7.415, 2.579, 18.038], [10.485, 3.645, 19.546], [3.496, 4.867, 23.35], [5.249, 2.202, 22.257], [8.781, 2.372, 20.166], [8.715, 7.626, 20.144], [7.001, 10.12, 23.362], [5.23, 2.84, 19.914], [1.749, 2.202, 22.25], [7.128, 8.977, 19.633], [1.753, 8.828, 23.728], [8.748, 3.578, 23.723], [10.495, 3.608, 21.766], [6.351, 3.318, 14.472], [1.536, 6.62, 14.348], [10.384, 8.983, 19.637], [6.713, 5.363, 18.564], [6.998, 3.611, 21.771], [7.0, 1.087, 21.972], [8.752, 8.829, 23.736], [1.422, 6.764, 16.324], [5.236, 8.088, 19.98], [6.998, 4.867, 23.355], [7.127, 3.728, 19.618], [1.846, 6.505, 18.288], [6.772, 0.109, 18.524], [8.755, 0.771, 23.783], [8.694, 6.273, 18.412], [3.834, 0.249, 18.555], [1.559, 4.927, 19.613], [1.604, 3.298, 12.003], [1.77, 2.407, 20.08], [3.508, 8.86, 21.776], [10.441, 7.462, 18.274], [8.751, 7.456, 22.264], [10.16, 4.708, 17.765], [5.326, 1.541, 17.757], [7.312, 7.803, 18.028], [0.046, 8.791, 16.215], [5.025, 5.92, 12.732], [4.272, 8.348, 12.696], [7.243, 8.416, 14.102], [3.21, 2.669, 17.886], [10.082, 7.115, 11.511], [8.848, 4.89, 19.908], [7.326, 9.772, 9.434], [3.802, 10.446, 14.896], [1.75, 8.893, 14.562], [8.764, 10.199, 20.139], [8.675, 6.151, 16.277], [5.219, 6.829, 18.086], [7.004, 6.886, 15.428], [4.096, 8.428, 14.774], [9.716, 4.364, 15.765]]}, "structure_after_r2SCAN": {"cell_angstrom": [10.5, 10.5, 29.0], "elements": "O O O O O Si O Si O O O O Si O Si O Si O Si O O O O Si O Si Si Si O Si O O O Si O Si Si O Si Si O O Si O O Si O Si O O O O O O O Si Si O O O O Si O O O O O O Si O O Si O Hf O O O O Hf Hf O O Hf O O Hf O O Hf O Hf O O O O O Hf O Hf O O O O O O O Hf O O O Hf Hf Hf O O Hf O Hf Hf O O O Hf Hf Hf O O O O O O Hf Hf Hf O O Hf O O O O O O Hf O In O Ca Ca O O O In O O O O O O In In In In", "tags": "0001011101010110011000000001011011100000001011011100110001011111101111011222212112112211212122221211222212212112211212122211112221121112111112121111111111111111111", "positions_angstrom": [[1.98, 3.914, 7.974], [7.871, 2.614, 8.091], [5.545, 5.747, 6.595], [5.325, 8.404, 10.528], [4.013, 0.08, 6.015], [1.087, 1.909, 12.038], [3.558, 4.768, 10.731], [1.96, 4.871, 11.2], [9.98, 6.447, 5.214], [7.231, 1.76, 12.594], [4.756, 4.007, 8.363], [5.0, 2.957, 12.858], [0.583, 4.335, 8.703], [9.004, 0.954, 10.027], [4.419, 9.438, 11.448], [0.914, 9.46, 8.953], [7.845, 2.907, 6.476], [10.004, 1.983, 12.437], [2.049, 10.505, 9.6], [8.814, 4.104, 5.955], [8.344, 1.584, 5.641], [6.611, 7.559, 8.272], [1.002, 4.284, 5.56], [5.262, 9.753, 6.631], [1.362, 9.98, 6.439], [8.335, 0.04, 6.163], [10.143, 5.045, 6.054], [8.707, 1.688, 13.382], [5.351, 8.254, 6.008], [2.095, 0.471, 14.668], [1.127, 1.016, 15.853], [2.798, 0.661, 8.267], [9.065, 0.156, 13.978], [8.515, 9.919, 10.302], [5.12, 0.37, 11.746], [9.176, 7.733, 5.852], [5.084, 4.227, 6.794], [10.095, 8.07, 7.149], [2.203, 3.553, 6.385], [0.196, 9.522, 7.504], [6.27, 3.27, 6.226], [4.989, 9.603, 8.218], [5.689, 1.874, 11.893], [9.394, 0.018, 7.418], [9.453, 8.679, 9.997], [4.942, 4.069, 9.973], [2.123, 1.965, 6.08], [7.642, 4.824, 11.119], [8.452, 2.758, 14.608], [6.1, 5.091, 10.471], [6.756, 10.362, 6.502], [8.835, 9.25, 5.234], [7.417, 4.672, 12.682], [8.05, 9.698, 11.854], [10.26, 2.956, 8.876], [2.582, 0.539, 6.668], [6.294, 7.138, 6.725], [3.06, 9.668, 10.556], [7.734, 7.048, 6.044], [5.452, 2.559, 15.49], [8.208, 3.419, 10.502], [8.697, 9.189, 13.231], [8.605, 6.011, 10.678], [1.514, 6.23, 12.001], [1.375, 1.095, 10.637], [10.331, 5.324, 7.656], [5.383, 2.559, 10.418], [0.939, 5.228, 9.964], [8.807, 2.432, 9.398], [1.949, 1.32, 13.271], [3.7, 4.014, 5.977], [6.044, 8.802, 9.138], [-0.622, 2.999, 17.458], [1.182, 7.956, 21.835], [4.679, 1.274, 23.363], [9.931, 1.587, 21.536], [4.678, 4.081, 23.301], [1.161, 8.165, 19.687], [8.182, 2.706, 21.83], [2.767, 9.518, 19.226], [10.006, 8.183, 12.984], [1.179, 1.274, 23.358], [2.805, 4.098, 19.095], [0.069, 5.126, 14.377], [4.683, 9.334, 23.309], [4.682, 7.958, 21.839], [5.616, 5.434, 14.425], [1.054, 10.676, 19.317], [2.932, 10.622, 22.934], [5.032, 7.908, 15.912], [-0.567, 10.624, 22.932], [2.92, 6.709, 14.181], [2.931, 1.588, 21.543], [8.182, 6.521, 23.36], [4.677, 6.52, 23.362], [6.435, 9.366, 21.358], [1.083, 1.604, 17.823], [9.931, 6.84, 21.54], [8.103, 1.657, 18.091], [3.067, 5.769, 18.002], [1.18, 6.52, 23.356], [2.931, 6.841, 21.54], [1.178, 4.081, 23.295], [6.431, 6.842, 21.547], [9.77, 10.917, 17.582], [2.925, 4.11, 21.345], [9.929, 5.37, 22.925], [2.708, 8.349, 17.616], [9.931, 9.361, 21.354], [6.973, 3.21, 17.563], [10.001, 4.279, 19.21], [2.927, 5.37, 22.926], [4.68, 2.706, 21.834], [8.265, 2.847, 19.718], [8.158, 8.151, 19.761], [6.433, 10.624, 22.938], [4.679, 3.386, 19.576], [1.18, 2.706, 21.827], [6.586, 9.461, 19.133], [1.184, 9.332, 23.304], [8.18, 4.082, 23.299], [9.926, 4.112, 21.342], [6.346, 3.618, 14.187], [0.964, 6.818, 14.15], [9.847, 9.568, 19.269], [6.139, 5.984, 18.332], [6.429, 4.115, 21.348], [6.431, 1.591, 21.549], [8.183, 9.333, 23.312], [0.813, 7.375, 16.009], [4.703, 8.565, 19.514], [6.429, 5.371, 22.931], [6.528, 4.226, 19.157], [1.215, 6.887, 17.982], [6.259, 0.608, 17.947], [8.186, 1.275, 23.36], [8.23, 6.818, 18.024], [3.176, 0.598, 18.134], [1.155, 5.409, 19.508], [1.568, 3.452, 11.808], [1.111, 2.843, 19.619], [2.94, 9.364, 21.353], [9.863, 8.152, 17.847], [8.182, 7.96, 21.84], [10.147, 5.545, 17.561], [4.503, 1.479, 16.84], [7.027, 8.382, 17.518], [-0.268, 9.468, 15.885], [4.514, 6.249, 12.653], [4.271, 8.579, 12.785], [7.758, 8.479, 14.308], [2.576, 2.968, 17.466], [10.197, 7.121, 11.05], [8.306, 5.384, 19.448], [7.185, 9.872, 9.412], [3.625, 10.782, 15.248], [1.6, 9.419, 14.38], [8.166, 10.701, 19.563], [8.055, 5.851, 16.189], [4.557, 7.166, 17.74], [6.715, 6.987, 15.206], [3.546, 8.638, 14.778], [9.5, 4.29, 15.878]]}, "run_times": ["melt and quench of 2 cells with the learned potential PET-MAD, 64 runs (163 atoms): 2,152 to 5,158 s each on 4 vCPUs (AMD EPYC, Intel Xeon).", "r²SCAN relaxation, 127 runs (163 atoms): 127 to 1,056 s each on 16 vCPUs (AMD EPYC, Intel Xeon).", "HSE06 single point, 4 runs (163 atoms): 449 to 488 s each on 16 vCPUs (AMD EPYC)."]}